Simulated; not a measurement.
{"material": "Pt₃Zn on ZnO(0001)", "family": "contacts to zinc oxide and gallium oxide", "design": {"semiconductor": "ZnO", "face": "(0001)", "contact": "Pt3Zn"}, "name": "Pt₃Zn on ZnO(0001)", "semiconductor": "ZnO", "semiconductor_face": "(0001)", "contact": "Pt3Zn", "contact_structure": "relaxed from COD 1522607", "contact_space_group": "Pm-3m", "spin": "none, so any magnetic order is left out", "terminating_element": null, "segregated_element": null, "method": "Periodic cells of alternating semiconductor and contact, each with two interfaces and its own orientation of the contact, which takes the strain. The learned potential PET-MAD chose each cell's endings and arrangement. Our DFT code then relaxed all but the semiconductor's middle in r²SCAN (PAW, 480 eV). A barrier joins r²SCAN's Fermi level to the bulk's HSE06 band edges through the electrostatic potential in that middle, with spin–orbit coupling in the valence edge. It is the named face's, and the interface energy is the mean of that face's and the opposite one's. The interface energy is against the bulk semiconductor and the strained contact, whose strain energy is the learned potential's, at the chemical potentials given, which are in the middle of any range that is left free, and against the pure element for any added atoms. That with no reservoir has each cell at the potentials that favour it least, of those that the two crystals allow. A relaxation has settled once its forces are under 0.12 eV/Å and the next step promises under 0.03 eV, or once they are under 0.35 eV/Å and two steps have gained under 0.03 eV.", "check_against_measurements": {"summary": "This method failed its comparison with measurements on such contacts. Against published electron barriers of 28 contacts on ZnO and β-Ga₂O₃, it was 0.57 eV off (root mean square), and 0.28 eV too low on average. The difference between two contacts was 0.75 eV off, which is worse than the 0.25 eV of predicting none, as it makes barriers vary with the metal far more than measured ones do. Compounds and interface energies are unchecked. That comparison came before the search was made to favour stoichiometric faces, and a rerun of most of its cases was still worse than predicting none. The calculated gaps of ZnO and β-Ga₂O₃ are only 2.50 and 4.19 eV, against a measured 3.35 (as quoted in Allen's thesis, University of Canterbury, 2008) and 4.88 (as quoted by Mock et al., Physical Review B 96, 245205, 2017), so hole barriers are probably too low. So these values are this method's, and aren't known to be a real contact's.", "properties": {}}, "notes": ["on this polar face the barrier is rough, as the potential's slope in the semiconductor's middle is followed in a straight line to the face", "every interface is clean and at 0 K; the search lets the outer 3 to 4 Å of each crystal mix, which for a reactive metal can take up most or all of the contact, as that may be only 11 Å thick", "the search is short and can miss the lowest arrangement, and the barriers have no image lowering or band bending", "the k-mesh is shifted to leave out the zone's centre, so states at a band's very edge aren't sampled; a negative barrier means that the Fermi level lies in the band, and its size is rough", "VASP supplied the band edges' small steps from the k-mesh to the true extrema, and the spin–orbit shift", "in choosing the cells, any more or less O than a stoichiometric face has was priced at whichever end of the semiconductor's range of chemical potentials favours it least", "the search could add or remove outer atoms, so the element that meets the contact needn't be the one that usually ends this face"], "electron_barrier_eV": 0.72, "hole_barrier_eV": 1.77, "hse06_band_gap_eV": 2.5, "interface_energy_J_per_m2": 1.29, "interface_energy_with_no_reservoir_J_per_m2": 1.48, "values_are": "means over the cells", "cells_without_a_result": 0, "barrier_standard_error_eV": 0.19, "barrier_standard_error_is": "from the 0.27 eV by which such a contact's cells usually scatter", "chemical_potentials_against_the_elements_eV": {"Zn": -0.73, "O": -2.54, "Pt": -0.24}, "cells": [{"contact_face": "(100)", "contact_strains_percent": [1.8, -2.0], "area_angstrom2": 45.4, "formula": "O45Pt29Zn57", "electron_barrier_eV": 0.76, "hole_barrier_eV": 1.74, "interface_energy_J_per_m2": 1.22, "rough_electron_barrier_at_the_opposite_face_eV": 0.11, "k_mesh": [6, 4, 1], "largest_force_eV_per_angstrom": 0.081, "relaxation_settled": true, "thickest_mixed_layer_angstrom": 0.0, "contact_atoms": 41, "contact_atoms_over_3.6_angstrom_from_the_semiconductors": 30, "structure_from_the_learned_potential": {"lattice_angstrom": [[0.0, 5.61, 0.0], [-8.097, -2.805, 0.0], [-2.703, -2.308, 37.414]], "species": ["Pt", "Pt", "Pt", "Pt", "Pt", "Pt", "Zn", "Zn", "Zn", "Pt", "Pt", "O", "O", "O", "O", "O", "Zn", "Zn", "Zn", "Zn", "Zn", "O", "O", "O", "O", "O", "Zn", "Zn", "Zn", "Zn", "Zn", "O", "O", "O", "O", "O", "Zn", "Zn", "Zn", "Zn", "Zn", "O", "O", "O", "O", "O", "Zn", "Zn", "Zn", "Zn", "Zn", "O", "O", "O", "O", "O", "Zn", "Zn", "Zn", "Zn", "Zn", "O", "O", "O", "O", "O", "Zn", "Zn", "Zn", "Zn", "Zn", "O", "O", "O", "O", "O", "Zn", "Zn", "Zn", "Zn", "Zn", "O", "O", "O", "O", "O", "Zn", "Zn", "Zn", "Zn", "Zn", "O", "O", "O", "O", "O", "Zn", "Zn", "Zn", "Zn", "Zn", "Pt", "Pt", "Pt", "Zn", "Zn", "Zn", "Pt", "Pt", "Pt", "Pt", "Pt", "Pt", "Zn", "Zn", "Zn", "Pt", "Pt", "Pt", "Pt", "Pt", "Pt", "Pt", "Pt", "Pt", "Zn", "Zn", "Zn", "Pt", "Pt", "Pt"], "cartesian_positions_angstrom": [[-7.286, 1.413, -14.766], [-7.289, -1.393, -14.75], [-1.891, 4.229, -14.56], [-4.587, -1.379, -14.555], [-4.592, 1.413, -14.553], [-1.89, 1.415, -14.546], [-3.237, 0.01, -12.784], [-5.624, 2.845, -12.668], [-0.852, 2.834, -12.669], [-0.185, -0.023, -12.674], [-6.293, 0.031, -12.675], [-3.237, 0.004, -10.846], [-4.898, 2.804, -10.815], [-1.578, 2.8, -10.815], [-0.02, 0.004, -10.572], [-6.453, -0.001, -10.571], [-3.238, 1.892, -10.236], [-1.67, 4.643, -10.134], [-4.803, -0.965, -10.13], [-6.462, 1.883, -10.04], [-0.013, 1.884, -10.038], [-3.238, 1.877, -8.24], [-1.637, 4.67, -8.161], [-4.837, -0.94, -8.158], [-6.469, 1.873, -8.086], [-0.007, 1.873, -8.085], [-0.019, 5.595, -7.498], [-6.458, -0.015, -7.497], [-3.238, 0.029, -7.527], [-4.83, 2.805, -7.509], [-1.647, 2.806, -7.509], [-6.472, -0.002, -5.526], [-3.238, 0.008, -5.555], [-4.85, 2.807, -5.54], [-0.005, -0.002, -5.526], [-1.628, 2.807, -5.54], [-0.003, 1.872, -4.907], [-4.852, -0.934, -4.903], [-6.476, 1.872, -4.907], [-1.626, 4.675, -4.903], [-3.239, 1.868, -4.897], [0.0, 1.87, -2.929], [-4.858, -0.935, -2.929], [-6.478, 1.87, -2.929], [-1.619, 4.675, -2.929], [-3.239, 1.87, -2.929], [-6.478, 0.0, -2.296], [-3.239, 0.0, -2.296], [-4.858, 2.805, -2.296], [0.0, 0.0, -2.296], [-1.619, 2.805, -2.296], [-6.478, 0.0, -0.316], [-3.239, 0.0, -0.316], [-4.858, 2.805, -0.316], [0.0, 0.0, -0.316], [-1.619, 2.805, -0.316], [0.0, 1.87, 0.316], [-4.858, -0.935, 0.316], [-6.478, 1.87, 0.316], [-1.619, 4.675, 0.316], [-3.239, 1.87, 0.316], [0.0, 1.87, 2.296], [-4.858, -0.935, 2.296], [-6.478, 1.87, 2.296], [-1.619, 4.675, 2.296], [-3.239, 1.87, 2.296], [-6.478, 0.0, 2.929], [-3.239, 0.0, 2.929], [-4.858, 2.805, 2.929], [0.0, 0.0, 2.929], [-1.619, 2.805, 2.929], [-6.477, -0.005, 4.908], [-3.239, 0.006, 4.906], [-4.855, 2.802, 4.91], [-0.001, -0.005, 4.909], [-1.623, 2.803, 4.91], [-0.004, 1.866, 5.525], [-4.852, -0.937, 5.527], [-6.475, 1.866, 5.526], [-1.627, 4.673, 5.528], [-3.239, 1.868, 5.548], [-1.636, 4.674, 7.508], [-4.842, -0.936, 7.507], [-6.475, 1.86, 7.509], [-8.099, -0.945, 7.508], [-3.238, 1.87, 7.534], [-6.47, -0.018, 8.108], [-0.009, 5.593, 8.109], [-1.611, 2.811, 8.135], [-4.867, 2.811, 8.134], [-3.24, -0.0, 8.168], [-6.467, -0.063, 10.088], [-0.012, 5.548, 10.088], [-1.585, 2.818, 10.121], [-4.892, 2.817, 10.119], [-3.24, 0.031, 10.16], [-3.238, 1.925, 10.764], [-8.081, -0.993, 10.773], [-6.496, 1.811, 10.765], [-4.838, -0.942, 10.902], [-1.642, 4.67, 10.902], [-3.237, 3.409, 12.969], [-5.931, 0.506, 12.988], [-0.558, 0.51, 12.996], [-3.241, 0.532, 13.098], [-0.535, 3.312, 13.129], [-5.95, 3.311, 13.124], [-4.591, 1.923, 14.954], [-1.892, 1.924, 14.967], [-7.292, 1.914, 14.998], [-7.288, -0.892, 14.998], [-1.895, 4.728, 15.023], [-4.588, -0.883, 15.012], [-3.245, 0.516, 16.943], [-0.54, 3.313, 16.943], [-5.939, 3.315, 16.942], [-3.251, 3.285, 16.94], [-0.539, 0.519, 16.95], [-5.932, 0.52, 16.94], [-1.894, 1.907, 18.881], [-7.281, 1.907, 18.894], [-4.6, -0.892, 18.891], [-4.603, 1.903, 18.908], [-1.895, 4.708, 18.865], [-7.282, -0.888, 18.898], [-3.275, 0.504, 20.815], [-0.509, 3.317, 20.812], [-5.941, 3.322, 20.866], [-3.252, 3.32, 20.808], [-0.533, 0.504, 20.806], [-5.942, 0.51, 20.915]]}, "structure_relaxed_in_r2scan": {"lattice_angstrom": [[0.0, 5.61, 0.0], [-8.097, -2.805, 0.0], [-2.702, -2.306, 37.382]], "species": ["Pt", "Pt", "Pt", "Pt", "Pt", "Pt", "Zn", "Zn", "Zn", "Pt", "Pt", "O", "O", "O", "O", "O", "Zn", "Zn", "Zn", "Zn", "Zn", "O", "O", "O", "O", "O", "Zn", "Zn", "Zn", "Zn", "Zn", "O", "O", "O", "O", "O", "Zn", "Zn", "Zn", "Zn", "Zn", "O", "O", "O", "O", "O", "Zn", "Zn", "Zn", "Zn", "Zn", "O", "O", "O", "O", "O", "Zn", "Zn", "Zn", "Zn", "Zn", "O", "O", "O", "O", "O", "Zn", "Zn", "Zn", "Zn", "Zn", "O", "O", "O", "O", "O", "Zn", "Zn", "Zn", "Zn", "Zn", "O", "O", "O", "O", "O", "Zn", "Zn", "Zn", "Zn", "Zn", "O", "O", "O", "O", "O", "Zn", "Zn", "Zn", "Zn", "Zn", "Pt", "Pt", "Pt", "Zn", "Zn", "Zn", "Pt", "Pt", "Pt", "Pt", "Pt", "Pt", "Zn", "Zn", "Zn", "Pt", "Pt", "Pt", "Pt", "Pt", "Pt", "Pt", "Pt", "Pt", "Zn", "Zn", "Zn", "Pt", "Pt", "Pt"], "cartesian_positions_angstrom": [[-7.288, 1.416, -14.738], [-7.29, -1.389, -14.731], [-1.898, 4.235, -14.557], [-4.589, -1.384, -14.541], [-4.583, 1.404, -14.537], [-1.89, 1.414, -14.522], [-3.239, -0.003, -12.808], [-5.655, 2.836, -12.689], [-0.824, 2.848, -12.69], [-0.207, 0.002, -12.649], [-6.271, 0.02, -12.649], [-3.239, -0.002, -10.854], [-4.911, 2.802, -10.821], [-1.565, 2.805, -10.82], [-0.009, 0.0, -10.539], [-6.467, 0.001, -10.541], [-3.237, 1.896, -10.283], [-1.664, 4.647, -10.139], [-4.813, -0.964, -10.141], [-6.456, 1.882, -10.023], [-0.02, 1.882, -10.025], [-3.238, 1.876, -8.26], [-1.642, 4.668, -8.156], [-4.836, -0.942, -8.157], [-6.466, 1.872, -8.062], [-0.011, 1.872, -8.064], [-0.021, 5.592, -7.498], [-6.456, -0.019, -7.498], [-3.239, 0.034, -7.537], [-4.821, 2.804, -7.512], [-1.655, 2.804, -7.513], [-6.47, -0.004, -5.521], [-3.239, 0.009, -5.558], [-4.847, 2.806, -5.538], [-0.007, -0.004, -5.521], [-1.63, 2.806, -5.538], [-0.003, 1.872, -4.91], [-4.849, -0.935, -4.904], [-6.474, 1.872, -4.91], [-1.628, 4.675, -4.904], [-3.239, 1.866, -4.896], [0.0, 1.87, -2.929], [-4.858, -0.935, -2.929], [-6.478, 1.87, -2.929], [-1.619, 4.675, -2.929], [-3.239, 1.87, -2.929], [-6.478, 0.0, -2.296], [-3.239, 0.0, -2.296], [-4.858, 2.805, -2.296], [0.0, 0.0, -2.296], [-1.619, 2.805, -2.296], [-6.478, 0.0, -0.316], [-3.239, 0.0, -0.316], [-4.858, 2.805, -0.316], [0.0, 0.0, -0.316], [-1.619, 2.805, -0.316], [0.0, 1.87, 0.316], [-4.858, -0.935, 0.316], [-6.478, 1.87, 0.316], [-1.619, 4.675, 0.316], [-3.239, 1.87, 0.316], [0.0, 1.87, 2.296], [-4.858, -0.935, 2.296], [-6.478, 1.87, 2.296], [-1.619, 4.675, 2.296], [-3.239, 1.87, 2.296], [-6.478, 0.0, 2.929], [-3.239, 0.0, 2.929], [-4.858, 2.805, 2.929], [0.0, 0.0, 2.929], [-1.619, 2.805, 2.929], [-6.477, -0.005, 4.901], [-3.239, 0.005, 4.897], [-4.856, 2.801, 4.902], [-0.0, -0.005, 4.901], [-1.622, 2.801, 4.902], [-0.002, 1.867, 5.535], [-4.852, -0.936, 5.533], [-6.476, 1.866, 5.536], [-1.626, 4.673, 5.533], [-3.239, 1.868, 5.553], [-1.636, 4.674, 7.501], [-4.843, -0.936, 7.502], [-6.478, 1.859, 7.51], [-8.096, -0.945, 7.509], [-3.239, 1.869, 7.526], [-6.466, -0.017, 8.132], [-0.012, 5.593, 8.131], [-1.612, 2.812, 8.149], [-4.866, 2.811, 8.149], [-3.239, -0.001, 8.183], [-6.464, -0.074, 10.102], [-0.014, 5.536, 10.1], [-1.58, 2.809, 10.117], [-4.895, 2.808, 10.118], [-3.24, 0.026, 10.157], [-3.236, 1.923, 10.779], [-8.081, -1.003, 10.785], [-6.494, 1.802, 10.783], [-4.828, -0.952, 10.931], [-1.652, 4.659, 10.927], [-3.238, 3.446, 12.937], [-5.927, 0.482, 12.985], [-0.568, 0.485, 12.98], [-3.246, 0.54, 13.126], [-0.539, 3.306, 13.126], [-5.948, 3.304, 13.124], [-4.59, 1.93, 14.954], [-1.898, 1.932, 14.939], [-7.29, 1.905, 14.977], [-7.294, -0.901, 14.991], [-1.894, 4.731, 15.032], [-4.593, -0.882, 15.015], [-3.246, 0.521, 16.915], [-0.54, 3.314, 16.916], [-5.941, 3.311, 16.92], [-3.25, 3.286, 16.932], [-0.532, 0.527, 16.938], [-5.944, 0.522, 16.936], [-1.892, 1.912, 18.869], [-7.282, 1.912, 18.886], [-4.601, -0.891, 18.871], [-4.599, 1.897, 18.896], [-1.894, 4.717, 18.842], [-7.282, -0.876, 18.891], [-3.263, 0.505, 20.806], [-0.524, 3.32, 20.807], [-5.941, 3.321, 20.826], [-3.256, 3.327, 20.784], [-0.529, 0.509, 20.787], [-5.941, 0.505, 20.914]]}}, {"contact_face": "(111)", "contact_strains_percent": [1.8, 1.8], "area_angstrom2": 27.3, "formula": "O27Pt17Zn33", "electron_barrier_eV": 0.69, "hole_barrier_eV": 1.81, "interface_energy_J_per_m2": 1.37, "rough_electron_barrier_at_the_opposite_face_eV": 0.35, "k_mesh": [6, 6, 1], "largest_force_eV_per_angstrom": 0.105, "relaxation_settled": true, "thickest_mixed_layer_angstrom": 0.0, "contact_atoms": 23, "contact_atoms_over_3.6_angstrom_from_the_semiconductors": 16, "structure_from_the_learned_potential": {"lattice_angstrom": [[0.0, 5.61, 0.0], [-4.858, -2.805, 0.0], [0.904, -1.355, 36.839]], "species": ["Pt", "Zn", "Pt", "Pt", "Pt", "Zn", "Pt", "O", "O", "O", "Zn", "Zn", "Zn", "O", "O", "O", "Zn", "Zn", "Zn", "O", "O", "O", "Zn", "Zn", "Zn", "O", "O", "O", "Zn", "Zn", "Zn", "O", "O", "O", "Zn", "Zn", "Zn", "O", "O", "O", "Zn", "Zn", "Zn", "O", "O", "O", "Zn", "Zn", "Zn", "O", "O", "O", "Zn", "Zn", "Zn", "O", "O", "O", "Zn", "Zn", "Zn", "Pt", "Pt", "Pt", "Zn", "Pt", "Pt", "Pt", "Zn", "Zn", "Pt", "Pt", "Pt", "Zn", "Pt", "Pt", "Pt"], "cartesian_positions_angstrom": [[-2.495, 3.189, -14.877], [-2.335, 0.329, -14.786], [-0.044, 4.494, -14.815], [-0.067, 1.749, -14.795], [-3.777, 0.43, -12.739], [-4.359, 3.074, -12.699], [-1.549, 2.253, -12.645], [-4.818, -2.769, -10.792], [-3.247, -0.008, -10.711], [-1.644, 2.774, -10.624], [-1.589, 4.696, -10.22], [-3.277, 1.848, -10.068], [-4.843, -0.948, -10.066], [-1.612, 4.683, -8.211], [-3.248, 1.868, -8.111], [-4.854, -0.937, -8.112], [-1.623, 2.828, -7.525], [-3.217, -0.012, -7.506], [-0.02, 5.601, -7.495], [-3.235, -0.001, -5.534], [-0.004, 0.0, -5.526], [-1.62, 2.811, -5.546], [-0.003, 1.874, -4.909], [-1.621, 4.672, -4.898], [-3.236, 1.871, -4.909], [0.0, 1.87, -2.929], [-1.619, 4.675, -2.929], [-3.239, 1.87, -2.929], [-3.239, 0.0, -2.296], [0.0, 0.0, -2.296], [-1.619, 2.805, -2.296], [-3.239, 0.0, -0.316], [0.0, 0.0, -0.316], [-1.619, 2.805, -0.316], [0.0, 1.87, 0.316], [-1.619, 4.675, 0.316], [-3.239, 1.87, 0.316], [0.0, 1.87, 2.296], [-1.619, 4.675, 2.296], [-3.239, 1.87, 2.296], [-3.239, 0.0, 2.929], [0.0, 0.0, 2.929], [-1.619, 2.805, 2.929], [-3.245, -0.004, 4.91], [-0.001, 0.006, 4.91], [-1.615, 2.802, 4.91], [-0.001, 1.869, 5.552], [-1.621, 4.674, 5.52], [-3.24, 1.869, 5.518], [-3.24, 1.868, 7.498], [-1.621, -0.937, 7.5], [-0.001, 1.869, 7.543], [-0.001, 5.585, 8.127], [-1.642, 2.813, 8.128], [-3.222, 0.01, 8.129], [-1.64, 2.811, 10.116], [-4.858, 2.782, 10.115], [-3.225, 0.009, 10.117], [-4.86, -0.939, 10.573], [-3.242, 1.867, 10.902], [-1.622, 4.67, 10.9], [-2.348, 0.489, 13.113], [-0.019, 4.594, 13.115], [-2.486, 3.327, 13.119], [-4.853, -0.937, 13.298], [-1.624, 1.878, 15.394], [-4.049, 3.252, 15.401], [-4.026, 0.465, 15.393], [-1.61, 4.671, 15.352], [-3.232, 1.862, 17.601], [-3.223, -0.942, 17.584], [-0.799, 3.26, 17.586], [-0.794, 0.449, 17.589], [-4.844, -0.978, 19.784], [-4.85, 1.811, 19.815], [-2.406, 0.426, 19.772], [-2.435, 3.238, 19.792]]}, "structure_relaxed_in_r2scan": {"lattice_angstrom": [[0.0, 5.61, 0.0], [-4.858, -2.805, 0.0], [0.853, -1.373, 36.824]], "species": ["Pt", "Zn", "Pt", "Pt", "Pt", "Zn", "Pt", "O", "O", "O", "Zn", "Zn", "Zn", "O", "O", "O", "Zn", "Zn", "Zn", "O", "O", "O", "Zn", "Zn", "Zn", "O", "O", "O", "Zn", "Zn", "Zn", "O", "O", "O", "Zn", "Zn", "Zn", "O", "O", "O", "Zn", "Zn", "Zn", "O", "O", "O", "Zn", "Zn", "Zn", "O", "O", "O", "Zn", "Zn", "Zn", "O", "O", "O", "Zn", "Zn", "Zn", "Pt", "Pt", "Pt", "Zn", "Pt", "Pt", "Pt", "Zn", "Zn", "Pt", "Pt", "Pt", "Zn", "Pt", "Pt", "Pt"], "cartesian_positions_angstrom": [[-2.452, 3.243, -14.849], [-2.327, 0.37, -14.797], [0.006, 4.504, -14.848], [-0.054, 1.755, -14.818], [-3.795, 0.458, -12.732], [-4.364, 3.063, -12.724], [-1.516, 2.178, -12.647], [-4.825, -2.774, -10.798], [-3.268, -0.018, -10.688], [-1.658, 2.771, -10.616], [-1.598, 4.693, -10.237], [-3.286, 1.843, -10.064], [-4.862, -0.953, -10.058], [-1.615, 4.683, -8.209], [-3.256, 1.866, -8.099], [-4.863, -0.943, -8.097], [-1.629, 2.828, -7.528], [-3.221, -0.017, -7.511], [-0.026, 5.597, -7.491], [-3.236, -0.004, -5.533], [-0.006, -0.002, -5.519], [-1.622, 2.81, -5.544], [-0.004, 1.874, -4.91], [-1.623, 4.671, -4.897], [-3.237, 1.869, -4.91], [0.0, 1.87, -2.929], [-1.619, 4.675, -2.929], [-3.239, 1.87, -2.929], [-3.239, 0.0, -2.296], [0.0, 0.0, -2.296], [-1.619, 2.805, -2.296], [-3.239, 0.0, -0.316], [0.0, 0.0, -0.316], [-1.619, 2.805, -0.316], [0.0, 1.87, 0.316], [-1.619, 4.675, 0.316], [-3.239, 1.87, 0.316], [0.0, 1.87, 2.296], [-1.619, 4.675, 2.296], [-3.239, 1.87, 2.296], [-3.239, 0.0, 2.929], [0.0, 0.0, 2.929], [-1.619, 2.805, 2.929], [-3.246, -0.004, 4.902], [-0.002, 0.007, 4.902], [-1.614, 2.801, 4.902], [-0.001, 1.87, 5.565], [-1.621, 4.675, 5.524], [-3.24, 1.87, 5.522], [-3.24, 1.87, 7.49], [-1.623, -0.934, 7.494], [-0.002, 1.87, 7.547], [-0.001, 5.581, 8.145], [-1.646, 2.818, 8.147], [-3.218, 0.016, 8.15], [-1.645, 2.818, 10.118], [-4.855, 2.778, 10.116], [-3.223, 0.02, 10.122], [-4.862, -0.936, 10.567], [-3.24, 1.876, 10.936], [-1.62, 4.678, 10.93], [-2.341, 0.501, 13.121], [-0.028, 4.584, 13.14], [-2.507, 3.345, 13.136], [-4.867, -0.942, 13.274], [-1.626, 1.89, 15.387], [-4.056, 3.25, 15.393], [-4.011, 0.458, 15.385], [-1.617, 4.665, 15.354], [-3.224, 1.852, 17.596], [-3.228, -0.964, 17.586], [-0.793, 3.244, 17.58], [-0.796, 0.426, 17.564], [-4.85, -0.987, 19.77], [-4.841, 1.809, 19.785], [-2.396, 0.442, 19.753], [-2.424, 3.25, 19.796]]}}], "notes_on_the_results": {"notes": ["the search could add or remove atoms at the chemical potentials given, as if from a reservoir, and the interface energy includes what that gained; had the two crystals been their only source, with pure elements left over, the same cells would give 1.48 J/m², or less if those elements reacted in turn"]}, "run_times": ["structure search with the learned potential PET-MAD, 2 runs (77 to 131 atoms): 391 to 770 s each on 16 vCPUs (AMD EPYC).", "r²SCAN relaxation in our DFT code, 2 runs (77 to 131 atoms): 72 to 159 s each on 16 vCPUs (AMD EPYC).", "r²SCAN single point in our DFT code (131 atoms): 485 s on 16 vCPUs (AMD EPYC).", "r²SCAN single point in our DFT code (77 atoms): 174 s on 16 vCPUs (AMD EPYC)."]}